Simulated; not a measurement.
{"film": "amorphous In–Ga–Zn oxide (In:Ga:Zn = 3:2:1)", "defect": "one H in an oxygen vacancy", "method": "Plane-wave PAW DFT in VASP 6.6.1, with the potentials In_d, Ga_d_GW, Zn, O and H, at 450 eV, in a periodic amorphous cell of about 72 metal atoms, made self-consistent at the one k-point (¼, ¼, ¼). Each run begins with a rough one in PBEsol, which in a charged cell gives a BRMIX warning, as it starts from neutral atoms. Every run is a single point at a structure that r²SCAN relaxed in our DFT code, in a cell that a learned potential had quenched. A defect's structure is a minimum from a search about one site. It needn't be the lowest there, nor its charge the stable one. The cell has one defect for about 100 O, and a uniform background cancels any charge. Its O are matched to the perfect film's by the least movement, which also names any vacant site, and a distance from the defect is from the nearest of that site and its H. r²SCAN and LAK are meta-GGAs, and HSE06 is a screened hybrid. A shift is a core electron's binding energy, as XPS sees it, less its element's mean in the perfect cell. An initial-state shift has no hole, and is that of the depth of r²SCAN's 1s level, for the metals too. A shift with the hole comes from the cost in total energy of taking an electron from one atom's O 1s, In 3d, Ga 2p or Zn 2p shell and out of the cell, while the valence electrons relax, without spin, and the atoms and the other core electrons are held. That cost less the 1s level's depth is set against its mean over eight O, or two atoms of that metal, drawn at random from the perfect cell, and the difference is added to the initial-state shift. A defect's cell is aligned with the perfect one on the levels of the half of the atoms that lie furthest from the defect. The atoms described are any hydroxyl's O, the nearest metal to any H on metal and, where electrons are trapped, the nearby metal or pair of metals whose spheres gain most s electrons in r²SCAN. Beside an H, those must also match the metals that hold the electrons in our DFT code. If that leaves no O or no metal, the most changed one is added, which is that within 4 Å whose 1s level the defect moves most, up or down. In, Ga and Zn count as bonded to O within 2.65, 2.35 and 2.5 Å, and to H within 2.45, 2.2 and 2.25, and H to O within 1.3.", "film's_making": "The film is modelled by 8 cubic, periodic and stoichiometric cells of 174 atoms, with no surface and no hydrogen of their own. A learned potential cooled each from a melt, at 10 K/ps from 1,900 to 700 K, at no pressure. r²SCAN relaxed the cells to zero pressure, though a cube keeps a shear stress of about 1 GPa, and aged them: it put a vacancy (neutral, and +2) or a proton at each O, or a hydride beside each metal atom, relaxed, undid that and relaxed again, and kept any form that was over 0.04 eV lower with no O–O or metal–metal bond. A wider search can still find lower ones. A sputtered or ALD film isn't made so, and its structure may differ.", "known_errors": "An initial-state shift can have the wrong sign beside a defect: in our first 450 or so defects, r²SCAN's hole added 0.4 to 1.0 eV at a hydroxyl, and took 0.3 to 1.0 eV from a metal with trapped electrons, 0.2 ± 0.1 from a hydride's metal and 0.1 ± 0.2 from an O beside a vacancy. Beside a charged defect that was alone, with no free carriers, the shifts would be roughly 0.2 eV higher for each positive charge and lower for each negative one, which can be 100% of them, and that isn't added. The few drawn atoms leave the zero of the shifts with a hole unsure by about 0.04 eV, or 8% of a shift of 0.5 eV. In five defects' cells, a cutoff of 600 eV or four k-points moved r²SCAN's shifts by at most 0.01 eV, or 2% of their mean size. Between gases, such shifts were within about 5% of those of PySCF with all electrons, though each metal had only two or three gases. No larger cell was tried, and no second code has repeated a film.", "lab_check": "Against hydroxyls' measured O 1s shifts in eight crystalline hydroxides and oxyhydroxides, r²SCAN's were 14% (0.16 eV) off on average, mostly too small, which passes our bar of 25%. LAK's and HSE06's were 12% off. In amorphous InGaZnO₄, ZnGa₂O₄ and ZnAl₂O₄, seven separations of O 1s from a metal's line, less the same in that metal's own oxide, were 92% (0.23 eV) off in r²SCAN, which misses that bar, though the sources themselves scatter by 0.1 to 0.3 eV. The shifts of metal–metal bonds in GaSe and InSe had the right sign and were 33% too small, but are too few for a test. No shift at a vacancy or a hydride was checked.", "series": "XPS shifts: single H atoms in oxygen vacancies in amorphous In–Ga–Zn oxide (In:Ga:Zn = 3:2:1)", "cell": {"name": "cell 8, site 107, from a later search", "atoms_with_no_defect": "In36 Ga24 Zn12 O102", "side_Å": 13.08, "film's_density_g/cm³": 6.15}, "charge": "−1", "hydrogen_is": "H on metal", "metals_about_the_vacant_site_in_the_perfect_film": "InGaZn2", "atoms_within_4_Å_of_the_defect_or_described_below,_by_their_numbers_in_this_cell,_xyz_in_Å": "the vacant site: -2.28 -1.83 0.09; H 173: 0.00 0.00 0.00; Ga 54: -1.85 -2.60 -1.31; Zn 64: 1.01 1.26 -0.57; Zn 65: -0.80 -0.75 1.38; In 17: -3.08 -0.35 -0.70; Zn 62: -3.31 -3.00 1.78; O 153: 0.57 -2.21 1.14; O 140: -1.94 -1.98 2.67; O 91: -1.73 -4.34 -0.46; O 130: 0.02 1.14 -2.37; O 148: 0.01 2.68 0.54; O 116: -2.42 0.78 1.07; O 105: -0.10 0.44 2.82; O 89: -2.04 -1.00 -2.66; O 115: -3.54 -3.27 -2.12; O 73: 2.82 0.96 0.22; Zn 70: -1.84 2.43 -0.13; Ga 58: 0.19 2.14 2.28; O 106: -4.90 -1.79 1.83; Ga 57: 1.23 -2.88 -0.44; O 87: 0.10 -2.59 -1.96; O 107: -5.15 -0.64 -0.98; In 33: 0.18 -0.78 -3.22; O 112: -4.36 -4.51 1.19; In 35: -3.78 -4.99 -0.83; O 124: 1.81 2.94 -1.48; O 144: -3.01 1.63 -1.59; Ga 48: 3.74 -0.67 0.11; Ga 38: 1.84 -2.22 2.48; Ga 55: -6.08 -1.41 0.46; O 136: 3.00 -2.32 -0.64; O 94: 3.16 -1.10 1.95; O 104: 2.14 -0.10 -3.24", "about_this_form": ["In r²SCAN this form's highest filled level lies over the conduction edge or within 0.3 eV of it, so in a larger cell the band may take its electrons.", "Its H is bonded as at charge +1, and metals nearby trap the two further electrons. Except in Ga-rich films with no In, such forms nearly always lie over their site's form at +1 in HSE06, even with the Fermi level at the conduction edge."], "atoms": [{"line": "O 1s of atom 104", "is": "the most changed O within 4 Å", "neighbours_(and_how_many_O_each_metal_has)": "In at 2.04 Å (5 O), In at 2.07 Å (5 O), In at 2.28 Å (7 O)", "from_the_defect_Å": 3.88, "in_the_perfect_film": "In at 2.06 Å (5 O), In at 2.11 Å (5 O), In at 2.23 Å (6 O)", "moved_from_there_Å": 0.22, "initial-state_shift_in_r²SCAN_eV": -0.52, "of_which_the_change_from_the_perfect_film_eV": -0.43, "shift_with_the_hole_eV": {"r²SCAN": -0.82, "LAK": -0.83, "HSE06": -0.84}}, {"line": "Zn 2p of atom 64", "is": "the nearest metal to an H on metal", "neighbours": "O at 2.00, 2.05, 2.06 and 2.07 Å; H at 1.71 Å; nearest metal In at 3.08 Å", "from_the_defect_Å": 1.71, "in_the_perfect_film": "O at 1.90, 1.93, 1.97 and 2.03 Å; nearest metal In at 3.08 Å", "moved_from_there_Å": 0.25, "initial-state_shift_in_r²SCAN_eV": -0.04, "of_which_the_change_from_the_perfect_film_eV": -0.12, "shift_with_the_hole_eV": {"r²SCAN": -0.39, "LAK": -0.43, "HSE06": -0.42}}, {"line": "In 3d of atom 17", "is": "a metal with a share of the trapped electrons", "neighbours": "O at 2.11, 2.17, 2.20 and 2.31 Å; nearest metal Ga at 2.64 Å", "from_the_defect_Å": 1.86, "in_the_perfect_film": "O at 2.06, 2.08, 2.10, 2.19 and 2.20 Å; nearest metal Ga at 3.01 Å", "moved_from_there_Å": 0.24, "s_electrons_gained_in_r²SCAN": 0.1, "initial-state_shift_in_r²SCAN_eV": 0.5, "of_which_the_change_from_the_perfect_film_eV": 0.22, "shift_with_the_hole_eV": {"r²SCAN": 0.0, "LAK": -0.02, "HSE06": -0.02}}, {"line": "Ga 2p of atom 54", "is": "a metal with a share of the trapped electrons", "neighbours": "O at 1.94, 2.00, 2.05 and 2.10 Å; nearest metal In at 2.64 Å", "from_the_defect_Å": 1.66, "in_the_perfect_film": "O at 1.87, 1.90, 1.95, 2.00 and 2.01 Å; nearest metal In at 3.01 Å", "moved_from_there_Å": 0.21, "s_electrons_gained_in_r²SCAN": 0.1, "initial-state_shift_in_r²SCAN_eV": 0.69, "of_which_the_change_from_the_perfect_film_eV": 0.22, "shift_with_the_hole_eV": {"r²SCAN": 0.07, "LAK": 0.07, "HSE06": 0.08}}], "other_atoms_within_4_Å": {"columns": "the atom (and its neighbours), its distance from the defect in Å, its initial-state shift in r²SCAN, and the change in that from the perfect film, in eV", "rows": ["Zn 65 (4 O and 1 H, was 5 O) 1.76 0.25 0.34", "Zn 62 (3 O, was 4 O) 2.31 0.85 0.73", "O 153 (Ga2Zn) 2.55 -0.15 -0.24", "O 140 (GaZn3) 2.60 0.33 0.34", "O 91 (InGa2) 2.62 0.23 0.17", "O 130 (In3Zn, was In2Zn) 2.62 -0.39 -0.31", "O 148 (InGaZn2) 2.73 0.12 -0.09", "O 116 (InGaZn2) 2.76 0.43 -0.12", "O 105 (Ga2Zn) 2.86 0.20 -0.10", "O 89 (In2Ga2) 2.88 -0.03 -0.27", "O 115 (In3Ga) 2.93 0.56 0.05", "O 73 (Ga2Zn) 2.99 -0.26 -0.32", "Zn 70 (5 O) 3.06 -0.15 0.07", "Ga 58 (4 O) 3.13 0.02 0.05", "O 106 (InGaZn) 3.15 -0.16 0.04", "Ga 57 (4 O) 3.16 0.34 -0.11", "O 87 (In2Ga2) 3.23 1.12 -0.23", "O 107 (In2Ga) 3.30 0.21 -0.12", "In 33 (5 O) 3.32 0.14 -0.21", "O 112 (In3Zn) 3.57 0.07 0.04", "In 35 (5 O) 3.62 -0.04 0.07", "O 124 (In3Zn) 3.76 -0.63 -0.43", "O 144 (In2GaZn) 3.77 0.52 -0.03", "Ga 48 (5 O) 3.80 -0.08 -0.08", "Ga 38 (4 O) 3.81 -0.35 -0.11", "Ga 55 (4 O) 3.84 -0.17 0.03", "O 136 (Ga2Zn) 3.85 0.23 -0.10", "O 94 (Ga2Zn) 3.88 -0.52 0.01"]}, "initial-state_shifts_in_r²SCAN_of_the_cell's_101_O": {"mean_change_from_the_perfect_film_of_the_19_within_4_Å_eV": -0.11, "greatest_eV": {"here": 1.12, "at_the_same_sites_in_the_perfect_film": 1.36}, "number_over_+0.8_eV": {"here": 2, "at_the_same_sites_in_the_perfect_film": 2}}, "rough_addition_to_the_shifts_beside_the_defect_if_it_were_alone,_with_no_background_or_free_carriers,_as_a_point_charge_in_the_film's_calculated_static_permittivity_eV": -0.19, "mean_seconds_for_one_hole_on_16_vCPUs,_with_the_last_two_starting_from_r²SCAN's_orbitals": {"the start in PBEsol": 294, "r²SCAN": 440, "LAK": 611, "HSE06": 3124}, "run_times": ["r²SCAN ground state, with core levels and field gradients, in VASP, 2 runs (174 atoms): 703 to 900 s each on 16 vCPUs (AMD EPYC, Intel Xeon).", "single points with a core hole in r²SCAN, then LAK, then HSE06, in VASP, 4 runs (174 atoms): 3,183 to 5,338 s each on 16 vCPUs (AMD EPYC, Intel Xeon).", "LAK ground state, with core levels and field gradients, in VASP (174 atoms): 1,042 s on 16 vCPUs (Intel Xeon).", "HSE06 ground state, with core levels and field gradients, in VASP (174 atoms): 3,347 s on 16 vCPUs (AMD EPYC)."]}